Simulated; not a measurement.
{"subject": "A step of wet etching: the Hf–O bond of HfF₃–OSi(OH)₃, attacked in water by HCl, with 3 further water molecules", "context": "The cluster is a free molecule that stands for one site of a silicate of Hf, with no lattice to hold it. A metal starts with at most four neighbours here, fewer than it has in many solids, and so may react far more easily than its film. Its levels include its uptake of water, which is taken to be fast, so they aren't like for like with a nonmetal's. It can take up only the case's own few waters, which it shares with any second metal, so it may still have too few. The etchant is met in hydrochloric acid and the SC-2 clean. Clusters and etchants are crossed systematically, so this needn't be a workable etch, and one step's rate isn't a film's etch rate.", "cluster_smiles": "O[Si](O)(O)[O:2][Hf:1]([F])([F])[F]", "etchant_smiles": "[ClH:3]", "numbered_atoms": "1 is the centre, 2 leaves it, and 3 or an atom like it attacks. Protons on N, O, S and halogens are free to move, so the names are of the starting forms.", "total_charge": 0, "method": {"search": "A learned potential (OrbMol-v2), with a correction for the solvent that we fitted to DFT, searched at random for the complexes, intermediates and saddles, with protons passing directly or by way of the other molecules. It kept only paths on which the named etchant breaks the named bond, though a water may bind the centre too, and which leave the cluster's other bonds whole. So an attack by another of the molecules, on another bond or on a capping group may be faster. It also left out structures with a further bridge to a metal, which can be much lower. Most of that search ran on a quicker network that we taught to copy the potential, which then refined the lowest. A second search tried more of the waters on each metal, and other ways of sharing them and their protons, at the minima and saddles of the likelier paths, and a third did so again at those that then seemed to decide the barrier. DFT converged those that seemed clearly lower, and ωB97M-V chose among them. B3LYP-D4 binds each of a metal's ligands about 10 kJ/mol more weakly than ωB97M-V. That, and its liking for H₃O⁺, were then allowed for in choosing those forms, the paths and the side wells. All structures are closed shells, so no path by way of radicals, or of the solid's own electrons and holes, was searched.", "structures_and_vibrations": "B3LYP-D4 in PySCF, in a C-PCM continuum of water with SMD's radii (but at least 2 Å for metals), then converged the lowest candidates, followed each saddle downhill to both its ends by relaxations in short steps, and gave the vibrations, by differences of its forces. Its basis is def2-SVP on H to F, and def2-TZVP on heavier atoms without the main groups' f functions, with diffuse functions on N, chalcogens and halogens. Every structure, vibration and energy here is from DFT or beyond. ", "energies": "Final energies are single points by PySCF, in the def2-TZVPD basis with density fitting, in SMD's continuum of water at 25 °C, with SMD18's radii for Br and I and at least 2 Å for each metal. Elements past Kr have def2's scalar-relativistic core potentials, and there is no other relativity, no spin–orbit coupling and no counterpoise correction. The second continuum is C-PCM, with 1.2 times the van der Waals radii (1.32 Å for H, and at least 2.4 Å for metals) and no surface tensions. The values in a vacuum are on the same structures. There most ions with two or more negative charges don't bind their last electrons, which only the basis holds in. CCSD(T) is a composite estimate of its basis limit in a vacuum, with ωB97M-V's solvation energy added: Hartree–Fock in quadruple zeta, MP2's correlation extrapolated from triple and quadruple zeta (both by PySCF), and Psi4's DLPNO-CCSD(T) less its local MP2 in triple zeta, with its normal cut-offs, but for a tight one on pairs and looser ones on triples. The bases are jun-cc-pV(n+d)Z for H, B to F and Al to Cl, cc-pwCVnZ for the d block, and aug-cc-pwCVnZ less its highest diffuse shell for the heavier p block, with core potentials from Cu on. The d block's outer cores and the heavier p block's d shells are correlated, and other cores are frozen. On 14 small reactions of ours, the local approximation was 0.014 eV (0.6% of their mean size) from canonical CCSD(T) on average, and at most 0.04 eV (3%), and bound every complex a little too weakly.", "charges_and_bond_orders": "Charges, Wiberg's bond orders (both in intrinsic atomic orbitals) and frontier levels are ωB97M-V's in SMD. Atoms are numbered by their lines in that point's own structure, and angles are in degrees.", "free_energies": "A free energy adds to each method's energy the zero-point and thermal terms of a rigid rotor and harmonic oscillator, with Grimme's free-rotor entropy for soft modes, at 1 mol/L. Each state is the lowest arrangement that was found for it, with no symmetry number or entropy of conformers, so values are for one bond. Changes of conformer and of hydrogen bonds, the moves of protons away from an intermediate's centre or within the reactants' and products' complexes, and a metal's uptake of water are all taken to be fast.", "barriers_and_rates": "The barrier is the largest rise in free energy along the path, from the separate reactants, their complex, or any intermediate that is reached before that rise's top. B3LYP-D4, with estimated thermal terms, judges which minima off the path are so reached. But where such a minimum seemed deep enough to raise the barrier, and its way in lay within about 30 kJ/mol of that top, ωB97M-V at 25 °C settles it for all methods. Every method's barrier is along the path that is lowest by ωB97M-V, which needn't be its own lowest. Rates are Eyring's, with no tunnelling or recrossing. The continuum is that of pure water at 25 °C at every temperature, which is a rough stand-in for a hot or concentrated bath, and its own entropy is counted in the energy. Bringing molecules together costs a gas's entropy here, so a barrier from the separate reactants probably grows too fast with temperature, by roughly 15 kJ/mol in 100 K, and these rates give no reliable activation energy."}, "known_errors": "These calculations missed their check against measurements, in every method. On 31 measured rates of molecules in water, ωB97M-V's barriers are 13 kJ/mol (17%) off on average, which is over a hundredfold in rate. It orders 49 of 53 clearly different pairs of molecules' rates rightly, but its differences are about as far off as the measured ones are large. Against 19 etch rates of Si, Ge and their compounds, each taken as one site's barrier, it's 27 kJ/mol (30%) off, and orders only 16 of 21 clear pairs rightly, so it doesn't predict selectivities. Its 22 activation energies are 30 kJ/mol (51%) too low on average. No molecule tested an oxidation, fluoride's attack on Si, or any bond of Si or Ge but Si–O, and nothing tested HfO₂, ZrO₂, a low-k film or any III–V compound but AlN. For metals, ωB97M-V's barriers are 15 kJ/mol (29%) too low on average for eight exchanges on dissolved Al and Ga. Against nine etch rates of metals' oxides they are 44 (54%) too low, and order only 8 of 14 clear pairs rightly. In our own tests, three new searches in place of the one, with an earlier and less thorough way of following them up, moved 102 barriers by 4 kJ/mol (6%) on average, 13 of them by over 10, and by at most 26. Converging and vibrating the structures again in a triple-zeta basis on every atom moved 21 smaller cases' barriers by 1.2 kJ/mol (1.4%) on average, and by at most 4. The forces leave out the grid's response. Adding it, on a finer grid, moved 34 structures' free energies by 0.3 kJ/mol on average (0.4% of a typical barrier), and by at most 3.", "separate_reactants": {"about": "The zero of every level is the cluster alone at 1 mol/L, and the etchant together with its waters at 1 mol/L, each in the continuum. That leaves out the coming together of Cl⁻ and H₃O⁺ from a dilute bath, whose free energy is +22 kJ/mol by ωB97M-V at 1 mol/L, from three waters round each. Its metal has taken up no more water there, so the other levels include any that it then binds.", "cluster": {"centre": "Hf6", "centre's_charge": 2.11, "centre's_neighbours": [{"atoms": "Hf6–O5", "group": "O(Si), which leaves", "length_ang": 1.948, "bond_order": 0.89, "charge": -0.94, "hydrogen_bonds_accepted": 0}, {"atoms": "Hf6–F7", "group": "F", "length_ang": 1.946, "bond_order": 0.76, "charge": -0.55, "hydrogen_bonds_accepted": 0, "angle_from_the_leaving_atom": 109}, {"atoms": "Hf6–F8", "group": "F", "length_ang": 1.944, "bond_order": 0.76, "charge": -0.55, "hydrogen_bonds_accepted": 0, "angle_from_the_leaving_atom": 108}, {"atoms": "Hf6–F9", "group": "F", "length_ang": 1.947, "bond_order": 0.75, "charge": -0.55, "hydrogen_bonds_accepted": 0, "angle_from_the_leaving_atom": 109}], "highest_filled_eV": -11.519, "lowest_empty_eV": 0.431}, "etchant_with_its_waters": {"molecules": "Cl⁻ + H₃O⁺ + 2 H₂O", "highest_filled_eV": -9.665}}, "mechanism": "binding first: the metal takes a new group, beside its waters or in place of one, and the bond breaks afterwards", "lowest_path_found": [{"point": "the reactants' complex", "molecules": "HfSiH₇O₆F₃ + Cl⁻ + H₃O⁺", "free_energy_at_25_C_kJ_per_mol": {"ωB97M-V": -82.2, "PBE0-D3(BJ)": -66.9, "r²SCAN-D4": -77.2, "LC-ωPBE-D3(BJ)": -75.1, "ωB97M-V in C-PCM": -111.5}, "energy_without_thermal_terms_by_ωB97M-V_kJ_per_mol": -145.9, "centre": "Hf6", "centre's_charge": 1.87, "centre's_neighbours": [{"atoms": "Hf6–O5", "group": "O(Si), which leaves", "length_ang": 1.993, "bond_order": 0.81, "charge": -0.93, "hydrogen_bonds_accepted": 0}, {"atoms": "Hf6–F7", "group": "F", "length_ang": 1.974, "bond_order": 0.71, "charge": -0.56, "hydrogen_bonds_accepted": 0, "angle_from_the_leaving_atom": 98}, {"atoms": "Hf6–F8", "group": "F", "length_ang": 1.983, "bond_order": 0.69, "charge": -0.58, "hydrogen_bonds_accepted": 0, "angle_from_the_leaving_atom": 102}, {"atoms": "Hf6–F9", "group": "F", "length_ang": 2.053, "bond_order": 0.53, "charge": -0.57, "hydrogen_bonds_accepted": 1, "angle_from_the_leaving_atom": 96}, {"atoms": "Hf6–O12", "group": "OH₂", "length_ang": 2.276, "bond_order": 0.34, "charge": -0.69, "hydrogen_bonds_accepted": 0, "angle_from_the_leaving_atom": 168}, {"atoms": "Hf6–O13", "group": "OH₂", "length_ang": 2.26, "bond_order": 0.36, "charge": -0.7, "hydrogen_bonds_accepted": 0, "angle_from_the_leaving_atom": 87}], "imaginary_modes_counted_as_real_per_cm": ["95i"]}, {"point": "saddle 1", "what": "Between the two ends of its descents, Hf6–Cl10 forms.", "unstable_mode_per_cm": "77i", "that_mode_mostly_changes": ["Hf6–Cl10"], "free_energy_at_25_C_kJ_per_mol": {"ωB97M-V": -43.1, "PBE0-D3(BJ)": -22.2, "r²SCAN-D4": -35.6, "LC-ωPBE-D3(BJ)": -33.2, "ωB97M-V in C-PCM": -68.3}, "energy_without_thermal_terms_by_ωB97M-V_kJ_per_mol": -113.7, "centre": "Hf6", "centre's_charge": 1.83, "centre's_neighbours": [{"atoms": "Hf6–O5", "group": "O(Si), which leaves", "length_ang": 2.019, "bond_order": 0.72, "charge": -0.98, "hydrogen_bonds_accepted": 0}, {"atoms": "Hf6–F7", "group": "F", "length_ang": 1.988, "bond_order": 0.67, "charge": -0.58, "hydrogen_bonds_accepted": 0, "angle_from_the_leaving_atom": 156}, {"atoms": "Hf6–F8", "group": "F", "length_ang": 2.047, "bond_order": 0.56, "charge": -0.55, "hydrogen_bonds_accepted": 1, "angle_from_the_leaving_atom": 93}, {"atoms": "Hf6–F9", "group": "F", "length_ang": 1.977, "bond_order": 0.71, "charge": -0.56, "hydrogen_bonds_accepted": 0, "angle_from_the_leaving_atom": 102}, {"atoms": "Hf6–Cl10", "group": "Cl", "length_ang": 3.22, "bond_order": 0.19, "charge": -0.7, "hydrogen_bonds_accepted": 3, "angle_from_the_leaving_atom": 78}, {"atoms": "Hf6–O11", "group": "OH₂", "length_ang": 2.313, "bond_order": 0.32, "charge": -0.7, "hydrogen_bonds_accepted": 0, "angle_from_the_leaving_atom": 87}, {"atoms": "Hf6–O12", "group": "OH₂", "length_ang": 2.286, "bond_order": 0.34, "charge": -0.69, "hydrogen_bonds_accepted": 0, "angle_from_the_leaving_atom": 87}]}, {"point": "intermediate 1", "what": "an intermediate with the bond whole, and a new group other than water on the metal", "molecules": "HfSiH₅O₅ClF₃⁻ + H₃O⁺ + H₂O", "free_energy_at_25_C_kJ_per_mol": {"ωB97M-V": -70.2, "PBE0-D3(BJ)": -54.3, "r²SCAN-D4": -64.1, "LC-ωPBE-D3(BJ)": -63.3, "ωB97M-V in C-PCM": -107.0}, "energy_without_thermal_terms_by_ωB97M-V_kJ_per_mol": -141.9, "centre": "Hf6", "centre's_charge": 1.73, "centre's_neighbours": [{"atoms": "Hf6–O5", "group": "O(Si), which leaves", "length_ang": 2.037, "bond_order": 0.69, "charge": -0.97, "hydrogen_bonds_accepted": 0}, {"atoms": "Hf6–F7", "group": "F", "length_ang": 1.978, "bond_order": 0.71, "charge": -0.57, "hydrogen_bonds_accepted": 0, "angle_from_the_leaving_atom": 98}, {"atoms": "Hf6–F8", "group": "F", "length_ang": 2.064, "bond_order": 0.51, "charge": -0.56, "hydrogen_bonds_accepted": 1, "angle_from_the_leaving_atom": 90}, {"atoms": "Hf6–F9", "group": "F", "length_ang": 2.005, "bond_order": 0.65, "charge": -0.6, "hydrogen_bonds_accepted": 0, "angle_from_the_leaving_atom": 167}, {"atoms": "Hf6–Cl10", "group": "Cl", "length_ang": 2.508, "bond_order": 0.7, "charge": -0.55, "hydrogen_bonds_accepted": 0, "angle_from_the_leaving_atom": 92}, {"atoms": "Hf6–O12", "group": "OH₂", "length_ang": 2.263, "bond_order": 0.36, "charge": -0.71, "hydrogen_bonds_accepted": 0, "angle_from_the_leaving_atom": 85}]}, {"point": "saddle 2", "what": "Between the two ends of its descents, H18 moves from O12 to O5.", "unstable_mode_per_cm": "416i", "that_mode_mostly_changes": ["O5–H18", "O12–H18"], "free_energy_at_25_C_kJ_per_mol": {"ωB97M-V": -74.7, "PBE0-D3(BJ)": -58.9, "r²SCAN-D4": -70.0, "LC-ωPBE-D3(BJ)": -71.8, "ωB97M-V in C-PCM": -105.4}, "energy_without_thermal_terms_by_ωB97M-V_kJ_per_mol": -133.0, "note": "By ωB97M-V, with the thermal terms, it lies under a neighbouring minimum, and so is no barrier from that side.", "centre": "Hf6", "centre's_charge": 1.77, "centre's_neighbours": [{"atoms": "Hf6–O5", "group": "O(Si), which leaves", "length_ang": 2.175, "bond_order": 0.46, "charge": -0.94, "hydrogen_bonds_accepted": 1}, {"atoms": "Hf6–F7", "group": "F", "length_ang": 1.974, "bond_order": 0.69, "charge": -0.56, "hydrogen_bonds_accepted": 0, "angle_from_the_leaving_atom": 90}, {"atoms": "Hf6–F8", "group": "F", "length_ang": 1.993, "bond_order": 0.66, "charge": -0.55, "hydrogen_bonds_accepted": 1, "angle_from_the_leaving_atom": 85}, {"atoms": "Hf6–F9", "group": "F", "length_ang": 1.978, "bond_order": 0.71, "charge": -0.56, "hydrogen_bonds_accepted": 0, "angle_from_the_leaving_atom": 176}, {"atoms": "Hf6–Cl10", "group": "Cl", "length_ang": 2.537, "bond_order": 0.64, "charge": -0.55, "hydrogen_bonds_accepted": 1, "angle_from_the_leaving_atom": 86}, {"atoms": "Hf6–O11", "group": "OH₂", "length_ang": 2.224, "bond_order": 0.4, "charge": -0.7, "hydrogen_bonds_accepted": 0, "angle_from_the_leaving_atom": 89}], "other_changing_bonds": [{"atoms": "O5–H18", "length_ang": 1.256, "bond_order": 0.36}, {"atoms": "O12–H18", "length_ang": 1.166, "bond_order": 0.46}]}, {"point": "intermediate 2", "what": "an intermediate with the bond whole, and a new group other than water on the metal", "molecules": "HfSiH₆O₅ClF₃ + 2 H₂O", "free_energy_at_25_C_kJ_per_mol": {"ωB97M-V": -75.1, "PBE0-D3(BJ)": -56.7, "r²SCAN-D4": -66.1, "LC-ωPBE-D3(BJ)": -68.9, "ωB97M-V in C-PCM": -109.9}, "energy_without_thermal_terms_by_ωB97M-V_kJ_per_mol": -137.1, "centre": "Hf6", "centre's_charge": 1.79, "centre's_neighbours": [{"atoms": "Hf6–O5", "group": "OH(Si), which leaves", "length_ang": 2.28, "bond_order": 0.35, "charge": -0.86, "hydrogen_bonds_accepted": 0}, {"atoms": "Hf6–F7", "group": "F", "length_ang": 1.964, "bond_order": 0.73, "charge": -0.55, "hydrogen_bonds_accepted": 0, "angle_from_the_leaving_atom": 93}, {"atoms": "Hf6–F8", "group": "F", "length_ang": 1.981, "bond_order": 0.67, "charge": -0.56, "hydrogen_bonds_accepted": 0, "angle_from_the_leaving_atom": 83}, {"atoms": "Hf6–F9", "group": "F", "length_ang": 1.958, "bond_order": 0.75, "charge": -0.54, "hydrogen_bonds_accepted": 0, "angle_from_the_leaving_atom": 170}, {"atoms": "Hf6–Cl10", "group": "Cl", "length_ang": 2.527, "bond_order": 0.65, "charge": -0.53, "hydrogen_bonds_accepted": 1, "angle_from_the_leaving_atom": 86}, {"atoms": "Hf6–O12", "group": "OH₂", "length_ang": 2.232, "bond_order": 0.38, "charge": -0.71, "hydrogen_bonds_accepted": 0, "angle_from_the_leaving_atom": 83}]}, {"point": "saddle 3", "what": "Between the two ends of its descents, Hf6–O5 breaks.", "unstable_mode_per_cm": "90i", "that_mode_mostly_changes": ["O5–Hf6"], "free_energy_at_25_C_kJ_per_mol": {"ωB97M-V": -57.6, "PBE0-D3(BJ)": -32.4, "r²SCAN-D4": -45.7, "LC-ωPBE-D3(BJ)": -48.0, "ωB97M-V in C-PCM": -100.5}, "energy_without_thermal_terms_by_ωB97M-V_kJ_per_mol": -121.9, "centre": "Hf6", "centre's_charge": 1.77, "centre's_neighbours": [{"atoms": "Hf6–O5", "group": "OH(Si), which leaves", "length_ang": 2.892, "bond_order": 0.11, "charge": -0.88, "hydrogen_bonds_accepted": 0}, {"atoms": "Hf6–F7", "group": "F", "length_ang": 1.972, "bond_order": 0.72, "charge": -0.56, "hydrogen_bonds_accepted": 0, "angle_from_the_leaving_atom": 146}, {"atoms": "Hf6–F8", "group": "F", "length_ang": 1.988, "bond_order": 0.68, "charge": -0.57, "hydrogen_bonds_accepted": 0, "angle_from_the_leaving_atom": 62}, {"atoms": "Hf6–F9", "group": "F", "length_ang": 1.979, "bond_order": 0.68, "charge": -0.57, "hydrogen_bonds_accepted": 0, "angle_from_the_leaving_atom": 92}, {"atoms": "Hf6–Cl10", "group": "Cl", "length_ang": 2.532, "bond_order": 0.64, "charge": -0.54, "hydrogen_bonds_accepted": 1, "angle_from_the_leaving_atom": 79}, {"atoms": "Hf6–O11", "group": "OH₂", "length_ang": 2.262, "bond_order": 0.38, "charge": -0.7, "hydrogen_bonds_accepted": 0, "angle_from_the_leaving_atom": 138}, {"atoms": "Hf6–O12", "group": "OH₂", "length_ang": 2.237, "bond_order": 0.39, "charge": -0.71, "hydrogen_bonds_accepted": 0, "angle_from_the_leaving_atom": 65}]}, {"point": "the products' complex", "molecules": "HfH₄O₂ClF₃ + SiH₄O₄ + H₂O", "free_energy_at_25_C_kJ_per_mol": {"ωB97M-V": -76.1, "PBE0-D3(BJ)": -56.6, "r²SCAN-D4": -67.2, "LC-ωPBE-D3(BJ)": -68.5, "ωB97M-V in C-PCM": -107.4}, "energy_without_thermal_terms_by_ωB97M-V_kJ_per_mol": -145.9, "centre": "Hf6", "centre's_charge": 1.76, "centre's_neighbours": [{"atoms": "Hf6–O5", "group": "OH(Si), which leaves", "length_ang": 4.109, "bond_order": 0, "charge": -0.9, "hydrogen_bonds_accepted": 1}, {"atoms": "Hf6–F7", "group": "F", "length_ang": 2.02, "bond_order": 0.6, "charge": -0.57, "hydrogen_bonds_accepted": 1}, {"atoms": "Hf6–F8", "group": "F", "length_ang": 1.966, "bond_order": 0.73, "charge": -0.55, "hydrogen_bonds_accepted": 0}, {"atoms": "Hf6–F9", "group": "F", "length_ang": 1.982, "bond_order": 0.68, "charge": -0.58, "hydrogen_bonds_accepted": 0}, {"atoms": "Hf6–Cl10", "group": "Cl", "length_ang": 2.453, "bond_order": 0.82, "charge": -0.48, "hydrogen_bonds_accepted": 0}, {"atoms": "Hf6–O11", "group": "OH₂", "length_ang": 2.227, "bond_order": 0.4, "charge": -0.71, "hydrogen_bonds_accepted": 0}, {"atoms": "Hf6–O12", "group": "OH₂", "length_ang": 2.252, "bond_order": 0.36, "charge": -0.69, "hydrogen_bonds_accepted": 0}]}], "barrier": {"at_25_C_kJ_per_mol": {"ωB97M-V": 39.1, "PBE0-D3(BJ)": 44.7, "r²SCAN-D4": 41.7, "LC-ωPBE-D3(BJ)": 41.8, "ωB97M-V in C-PCM": 43.2}, "range_over_the_methods_kJ_per_mol": 5.6, "that_range_as_percent_of_ωB97M-V's_barrier": 14, "by_ωB97M-V_it_runs": "from the reactants' complex to saddle 1", "its_parts_by_ωB97M-V_kJ_per_mol": {"energy_in_a_vacuum": 81.3, "the_continuum": -49.2, "zero_point_energy": 2.3, "thermal_enthalpy": -3.2, "minus_T_times_entropy": 7.8}, "the_same_rise_by_the_structures'_B3LYP-D4_kJ_per_mol": 52.5}, "rates": [{"celsius": 25, "barrier_by_ωB97M-V_kJ_per_mol": 39.1, "log10_of_the_rate_per_second_with_1_mol_per_L_of_etchant_with_its_parts_together": {"ωB97M-V": 5.9, "PBE0-D3(BJ)": 5.0, "r²SCAN-D4": 5.5, "LC-ωPBE-D3(BJ)": 5.5, "ωB97M-V in C-PCM": 5.2}}, {"celsius": 80, "barrier_by_ωB97M-V_kJ_per_mol": 40.3, "log10_of_the_rate_per_second_with_1_mol_per_L_of_etchant_with_its_parts_together": {"ωB97M-V": 6.9, "PBE0-D3(BJ)": 6.1, "r²SCAN-D4": 6.5, "LC-ωPBE-D3(BJ)": 6.5, "ωB97M-V in C-PCM": 6.3}}], "another_path": {"mechanism": "binding first: the metal takes a new group, beside its waters or in place of one, and the bond breaks afterwards", "points": ["the reactants' complex", {"point": "saddle 4", "what": "Between the two ends of its descents, Hf6–Cl10 forms.", "unstable_mode_per_cm": "74i", "that_mode_mostly_changes": ["Hf6–Cl10"], "free_energy_at_25_C_kJ_per_mol": {"ωB97M-V": -39.0, "PBE0-D3(BJ)": -16.6, "r²SCAN-D4": -30.8, "LC-ωPBE-D3(BJ)": -28.4, "ωB97M-V in C-PCM": -55.9}, "energy_without_thermal_terms_by_ωB97M-V_kJ_per_mol": -111.5, "centre": "Hf6", "centre's_charge": 1.91, "centre's_neighbours": [{"atoms": "Hf6–O5", "group": "OH(Si), which leaves", "length_ang": 2.257, "bond_order": 0.36, "charge": -0.85, "hydrogen_bonds_accepted": 0}, {"atoms": "Hf6–F7", "group": "F", "length_ang": 1.975, "bond_order": 0.69, "charge": -0.55, "hydrogen_bonds_accepted": 0, "angle_from_the_leaving_atom": 77}, {"atoms": "Hf6–F8", "group": "F", "length_ang": 1.956, "bond_order": 0.75, "charge": -0.54, "hydrogen_bonds_accepted": 0, "angle_from_the_leaving_atom": 151}, {"atoms": "Hf6–F9", "group": "F", "length_ang": 1.963, "bond_order": 0.73, "charge": -0.55, "hydrogen_bonds_accepted": 0, "angle_from_the_leaving_atom": 116}, {"atoms": "Hf6–Cl10", "group": "Cl", "length_ang": 3.377, "bond_order": 0.15, "charge": -0.71, "hydrogen_bonds_accepted": 2, "angle_from_the_leaving_atom": 76}, {"atoms": "Hf6–O11", "group": "OH₂", "length_ang": 2.249, "bond_order": 0.38, "charge": -0.69, "hydrogen_bonds_accepted": 0, "angle_from_the_leaving_atom": 81}, {"atoms": "Hf6–O12", "group": "OH₂", "length_ang": 2.26, "bond_order": 0.35, "charge": -0.7, "hydrogen_bonds_accepted": 0, "angle_from_the_leaving_atom": 81}]}, "intermediate 2", "saddle 3", "the products' complex"], "barrier_at_25_C_kJ_per_mol": {"ωB97M-V": 43.2, "PBE0-D3(BJ)": 50.2, "r²SCAN-D4": 46.4, "LC-ωPBE-D3(BJ)": 46.6, "ωB97M-V in C-PCM": 55.6}}, "net_reaction": {"about": "That bond's reaction with the neutral reagent, between separate molecules in the continuum with no explicit water, each at 1 mol/L but for water, which is pure. Against eight measured equilibria, ωB97M-V's net reactions are 28 kJ/mol (109%) too favourable for the four in which HF replaces a borate's OH, and 6 (47%) off on average for the rest.", "smiles": "Cl + O[Si](O)(O)[O][Hf]([F])([F])[F] >> O[Si](O)(O)O + [F][Hf]([F])([F])[Cl]", "free_energy_at_25_C_kJ_per_mol": {"ωB97M-V": -8.5, "PBE0-D3(BJ)": -12.3, "r²SCAN-D4": -13.0, "LC-ωPBE-D3(BJ)": -5.1, "CCSD(T)": -5.3, "ωB97M-V in C-PCM": -8.9}, "energy_without_thermal_terms_by_ωB97M-V_kJ_per_mol": -3.5}, "starts_in_the_search": 10994, "series": ["MF₃–OSi(OH)₃, in which what changes is the element M", "HfF₃–OSi(OH)₃ with each etchant"], "structures_ang": {"the separate cluster": ["O -1.074 1.749 0.875", "Si 0.309 0.904 0.646", "O 1.384 1.910 -0.067", "O 1.001 0.408 2.047", "O -0.088 -0.357 -0.285", "Hf -0.691 -1.782 -1.468", "F -2.541 -2.209 -1.040", "F -0.577 -1.147 -3.302", "F 0.456 -3.336 -1.223", "H -1.050 2.538 1.436", "H 2.301 1.616 -0.176", "H 0.572 -0.295 2.557"], "the reactants' complex": ["O 0.470 -0.848 2.512", "Si 0.205 0.764 2.164", "O 1.010 1.728 3.206", "O -1.358 1.155 2.419", "O 0.663 0.902 0.629", "Hf 0.970 0.640 -1.323", "F 2.937 0.486 -1.269", "F 0.985 2.508 -1.985", "F 0.762 -1.403 -1.318", "Cl -3.036 -0.749 0.511", "O -0.520 -2.360 0.660", "O 0.881 0.198 -3.554", "O -1.278 0.708 -1.545", "H 0.318 -1.161 3.418", "H 1.979 1.704 3.217", "H -2.011 0.642 1.891", "H -0.071 -1.879 1.442", "H -0.010 -2.073 -0.166", "H -1.439 -1.930 0.587", "H 0.949 -0.692 -3.936", "H 1.139 0.832 -4.243", "H -1.872 0.243 -0.894", "H -1.672 0.586 -2.424"], "saddle 1": ["O -1.889 -0.191 1.465", "Si -1.658 -0.825 -0.061", "O -3.135 -0.743 -0.759", "O -1.196 -2.391 -0.002", "O -0.527 0.102 -0.714", "Hf 1.349 0.832 -0.869", "F 3.334 0.739 -0.916", "F 0.989 2.368 0.435", "F 1.107 2.264 -2.209", "Cl 1.854 -2.341 -0.659", "O 1.747 -0.035 1.238", "O 1.503 -0.317 -2.839", "O -0.831 2.009 2.153", "H -3.308 -1.276 -1.550", "H -1.271 1.100 1.908", "H -0.234 -2.540 -0.162", "H -0.436 1.934 3.042", "H -0.083 2.193 1.488", "H 1.875 -1.004 1.153", "H 1.562 -1.274 -2.632", "H 0.776 -0.209 -3.476", "H -2.628 -0.495 2.015", "H 1.101 0.102 1.951"], "intermediate 1": ["O -1.128 1.676 1.307", "Si 0.252 0.830 1.688", "O 1.083 1.522 2.913", "O -0.314 -0.606 2.270", "O 1.062 0.694 0.323", "Hf 1.718 0.311 -1.567", "F 2.459 2.100 -1.967", "F -0.107 0.912 -2.320", "F 2.124 -0.455 -3.375", "Cl 3.905 -0.571 -0.710", "O -1.596 -1.727 0.062", "O 0.741 -1.711 -1.291", "O -2.150 0.628 -0.869", "H -1.744 1.919 2.017", "H 1.643 2.292 2.730", "H 0.305 -1.220 2.695", "H -1.885 1.147 -0.040", "H -2.193 -2.491 0.109", "H -1.290 -1.536 0.979", "H 0.722 -2.336 -2.033", "H -0.127 -1.800 -0.812", "H -1.387 0.768 -1.527", "H -2.090 -0.347 -0.583"], "saddle 2": ["O 1.644 2.600 0.786", "Si 1.598 1.086 1.405", "O 3.124 0.562 1.151", "O 1.241 1.078 3.003", "O 0.488 0.154 0.630", "Hf -1.660 -0.058 0.891", "F -1.528 -1.964 0.393", "F -1.238 -0.161 2.836", "F -3.611 -0.136 1.212", "Cl -1.721 2.477 0.959", "O -1.922 0.254 -1.296", "O 1.357 -1.224 -1.162", "O -0.622 -1.425 -2.910", "H 0.780 3.035 0.689", "H 3.419 -0.242 1.603", "H 0.399 0.648 3.248", "H -1.033 -2.300 -3.007", "H 0.929 -0.569 -0.298", "H -1.967 1.134 -1.701", "H 0.643 -1.361 -1.854", "H 1.588 -2.102 -0.812", "H -1.487 -0.359 -1.954", "H -0.422 -1.125 -3.812"], "intermediate 2": ["O 1.177 -0.895 -2.849", "Si 1.046 -1.196 -1.261", "O -0.165 -2.217 -0.901", "O 2.505 -1.769 -0.818", "O 0.763 0.248 -0.447", "Hf -0.512 2.123 -0.676", "F 0.909 3.087 -1.629", "F 0.215 2.525 1.122", "F -1.851 3.551 -0.732", "Cl -1.326 1.068 -2.823", "O -1.224 -1.357 1.476", "O -2.050 0.897 0.379", "O 1.133 -0.004 2.117", "H 0.473 -0.348 -3.244", "H -0.642 -2.051 -0.052", "H 2.566 -2.421 -0.104", "H 1.988 -0.308 2.463", "H -1.780 -1.850 2.100", "H -0.443 -1.040 1.979", "H -2.978 0.860 0.096", "H -1.820 0.020 0.811", "H 1.004 0.177 0.539", "H 1.013 0.901 2.455"], "saddle 3": ["O 0.814 2.458 -2.432", "Si 1.396 2.257 -0.925", "O 2.578 3.370 -0.833", "O 0.264 2.398 0.256", "O 1.881 0.719 -0.620", "Hf 0.281 -1.689 -0.597", "F -0.133 -3.389 -1.509", "F 1.907 -1.648 -1.741", "F 1.334 -2.454 0.893", "Cl -0.994 -0.279 -2.269", "O -1.654 -2.429 0.312", "O -0.306 -0.149 0.915", "O -2.309 -1.034 2.502", "H 0.173 1.782 -2.721", "H 3.052 3.497 0.002", "H -0.335 3.159 0.293", "H 2.517 0.285 -1.212", "H -2.041 -2.078 1.154", "H -1.917 -3.356 0.206", "H -0.218 0.826 0.780", "H -1.016 -0.312 1.583", "H -3.159 -0.570 2.567", "H -2.116 -1.362 3.395"], "the products' complex": ["O -1.229 1.813 0.307", "Si -0.775 1.096 1.721", "O -1.658 1.571 3.003", "O 0.753 1.467 2.136", "O -0.893 -0.507 1.397", "Hf 2.055 -0.391 -1.464", "F 2.214 1.118 -0.130", "F 3.804 -1.194 -1.067", "F 1.417 -1.873 -2.615", "Cl 2.803 1.016 -3.328", "O -0.068 0.259 -1.639", "O 1.306 -1.594 0.286", "O -2.063 -1.393 -0.885", "H -1.303 2.779 0.257", "H -2.603 1.358 3.038", "H 1.412 1.381 1.412", "H -1.476 -0.821 0.659", "H -0.774 -0.436 -1.556", "H -0.412 1.006 -1.092", "H 1.945 -1.916 0.942", "H 0.519 -1.245 0.787", "H -2.961 -1.141 -1.157", "H -2.015 -2.355 -1.010"], "saddle 4": ["O -2.067 -1.964 -0.736", "Si -1.274 -0.828 -1.576", "O -2.226 0.306 -2.252", "O -0.470 -1.470 -2.835", "O -0.182 -0.079 -0.541", "Hf -0.457 1.328 1.203", "F -2.280 1.193 0.455", "F -0.996 1.673 3.051", "F -0.465 3.243 0.770", "Cl -1.856 -1.554 2.272", "O 1.690 1.796 0.723", "O 0.785 -0.253 2.236", "O 2.411 -0.382 -0.729", "H -2.044 -1.904 0.257", "H -2.662 0.911 -1.629", "H -0.047 -2.336 -2.741", "H 0.791 -0.302 -0.690", "H 2.196 1.094 0.241", "H 1.847 2.634 0.258", "H 1.537 -0.650 1.764", "H 0.142 -0.988 2.424", "H 2.806 -1.171 -0.322", "H 2.823 -0.300 -1.605"]}, "run_times": ["search by a learned potential (OrbMol-v2) plus a model of solvation, 7 runs (11 to 23 atoms): 99 to 1,233 s each on 16 vCPUs (AMD EPYC, Intel Xeon).", "convergence of saddles, with the descents to their ends, by B3LYP-D4 in C-PCM water, in PySCF, 8 runs (23 atoms): 478 to 1,051 s each on 8 vCPUs (AMD EPYC, Intel Xeon).", "relaxation of the lowest candidates by B3LYP-D4 in C-PCM water, in PySCF, 8 runs (12 to 23 atoms): 149 to 825 s each on 8 vCPUs (AMD EPYC, Intel Xeon).", "vibrations by B3LYP-D4 in C-PCM water, in PySCF, 13 runs (12 to 23 atoms): 134 to 1,450 s each on 16 vCPUs (AMD EPYC, Intel Xeon).", "def2-TZVPD single points in PySCF, in four functionals in SMD water, and in ωB97M-V also in C-PCM and a vacuum, 14 runs (23 atoms): 421 to 736 s each on 8 vCPUs (AMD EPYC, Intel Xeon).", "relaxation of the lowest candidates by B3LYP-D4 in C-PCM water, in PySCF, 4 runs (2 to 11 atoms): 16 to 324 s each on 4 vCPUs (AMD EPYC).", "vibrations by B3LYP-D4 in C-PCM water, in PySCF, 4 runs (2 to 11 atoms): 7 to 170 s each on 4 vCPUs (AMD EPYC, Intel Xeon).", "search by a learned potential (OrbMol-v2) plus a model of solvation, 3 runs (2 to 9 atoms): 9 to 208 s each on 4 vCPUs (AMD EPYC).", "def2-TZVPD single points in PySCF, in four functionals in SMD water, and in ωB97M-V also in C-PCM and a vacuum, 5 runs (2 to 12 atoms): 9 to 401 s each on 4 vCPUs (AMD EPYC, Intel Xeon)."]}